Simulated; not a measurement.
{"material": "ZrSn2", "space_group": "Fddd (70)", "method": "Plane-wave PAW DFT in our DFT code, on a perfect, fully ordered crystal, which may really be disordered, or stable only at another pressure or temperature. The main method, r²SCAN, relaxed it at 0 K within its space group, and searched its primitive cell for a lower electronic or magnetic state. Its Fermi surface is in r²SCAN, PBEsol, LAK (the meta-GGA of Lebeda, Aschebrock and Kümmel), HSE06 and r²SCAN with spin–orbit coupling, all from that structure and any moments, with no further search. Spin–orbit coupling is left out unless it's named. The interpolated bands were cut into sheets at a row of energies, for a thermal mean at 295 K, and Chambers's formula was summed over the electrons' semiclassical orbits on them, without magnetic breakdown. Except in any section on phonons, the scattering isn't calculated. Every state is assumed to have either the same mean free path λ or the same relaxation time, whose size then cancels from the weak-field Hall coefficient.", "definitions": "The Hall tensor R is that of E = (R B) × J, and is negative for electrons. Its mean is a third of its trace. The Hall density is 1/|eR|, from that mean, and counts the carriers only for a single round pocket. ρλ is the resistivity times an equal path, and its mean is that of the mean conductivity. The Hall mobility is the size of the mean R over the mean resistivity, so in an anisotropic metal it mixes directions. It's left out where the anisotropy is extreme, or puts it above the mobility for every choice of axes. The ballistic conductance is per area of the named plane. x lies along a, y in the plane of a and b, and z at right angles to both.", "tests": "Our tests, as shares of a Hall tensor's largest component (or of 0.5e-10 m³/C, if that is more), for assumed scattering: in the main method, finer meshes and sheets moved about 4,000 metals' tensors at 0 K by a median 0.3%, about one in 100 by over 10%, and the worst by 56%. Our own sum over the triangles stands in for the orbits where the usual sheets failed, where ρλ differs over tenfold between directions, or where the tensors at 0 and 295 K lie very far apart. In PBEsol, VASP with BoltzTraP2 repeated 131 cells of up to 8 atoms within a median 2.5% for equal paths and 5% for equal times, though a tenth were over about 20% off, and the worst 73%. The finer settings moved the mean transverse magnetoresistance at 100 T nm by a median 0.3% of itself and up to 20%, where it's over 0.001%. HSE06's k-mesh is twice as coarse as the others', and neither it nor the phonons' meshes were tested.", "lab_check": "Our Hall coefficients missed their lab check, which was fixed beforehand for equal paths. In 15 nonmagnetic compounds at room temperature, two of them silicides and none an aluminide, the main method's differed from the measured ones by a median 59%, with one sign wrong, and 5 of 14 elements' signs were wrong too. For equal times the compounds' differed by 57%, with no sign wrong. With the phonons' own scattering they differed by 39%, with no sign wrong, in the 14 that gave a value. Most of the measurements are of films or were read off figures, and three doubtful ones were left out. Other studies of three of our worst misses, which we looked for only afterwards, differ from those used by up to tenfold and lie nearer to ours, so these figures may overstate our errors up to twofold.", "series": ["The Sn–Zr system: Hall coefficients"], "doubts": ["Some of these results are doubtful; see the notes after them."], "with_the_phonons'_scattering": {"method": "The linearised Boltzmann equation was solved at 295 K, at each functional's own 0 K lattice and without spin–orbit coupling, with harmonic phonons and their couplings from density-functional perturbation theory. It leaves out thermal expansion, anharmonicity, defects and all other scattering. The mean free path is ρλ over the resistivity, averaged over three axes.", "by_method": {"r²SCAN": {"Hall_coefficient_1e-10_m3_C": {"field along a": -0.785, "field along b": -1.82, "field along c": -1.7, "mean": -1.44}, "resistivity_uohm_cm": {"along a": 14.5, "along b": 17.3, "along c": 15.4, "mean": 15.7}, "mean_free_path_nm": 11.5, "Hall_mobility_cm2_V_s": 9.2, "cell_lengths_A": [5.686, 9.662, 9.961]}}, "the_resistivity's_lab_check": "This method missed its lab check. At room temperature the main method differed from the measured phonon-limited resistivities of 10 compounds by a factor of 1.6 on average (7 too low). Studies of one compound can differ by 70%. It differed from 16 less certain values, most of which include defects' resistance, by a factor of 1.9 on average (15 too low)."}, "Hall_coefficient_at_295_K_for_assumed_scattering_1e-10_m3_C": {"r²SCAN": {"equal_mean_free_paths": {"field along a": 2.88, "field along b": 2.01, "field along c": 0.851, "mean": 1.92}, "equal_relaxation_times": {"field along a": -1.09, "field along b": -1.62, "field along c": -1.79, "mean": -1.5}}, "PBEsol": {"equal_mean_free_paths": {"field along a": 2.43, "field along b": 1.57, "field along c": 0.738, "mean": 1.58}, "equal_relaxation_times": {"field along a": -1.4, "field along b": -2.02, "field along c": -2.02, "mean": -1.81}}, "LAK": {"equal_mean_free_paths": {"field along a": 3.66, "field along b": 2.67, "field along c": 1.53, "mean": 2.62}, "equal_relaxation_times": {"field along a": -0.828, "field along b": -1.51, "field along c": -1.61, "mean": -1.32}}, "HSE06": {"equal_mean_free_paths": {"field along a": 3.0, "field along b": 2.03, "field along c": 0.537, "mean": 1.85}, "equal_relaxation_times": {"field along a": -0.954, "field along b": -1.52, "field along c": -1.83, "mean": -1.43}}, "r²SCAN with spin–orbit coupling": {"equal_mean_free_paths": {"field along a": 2.77, "field along b": 2.1, "field along c": 0.791, "mean": 1.89}, "equal_relaxation_times": {"field along a": -1.23, "field along b": -1.65, "field along c": -2.17, "mean": -1.68}}}, "its_mean_for_equal_paths": {"sign": "All 5 methods with a value have it positive, though they share that assumption.", "range_across_methods_1e-10_m3_C": 1.04, "as_percent_of_their_mean_size": 53.0, "equal_times_give_the_opposite_sign_in": ["r²SCAN", "PBEsol", "LAK", "HSE06", "r²SCAN with spin–orbit coupling"]}, "by_band_in_r²SCAN_for_equal_paths": {"about": "The bands near the Fermi level, upwards in energy, but for those with next to no part. Two that a screw axis sticks together on a face of the zone count as one.", "bands": [{"percent_of_the_conductivity": 0.1, "part_of_the_mean_Hall_coefficient_1e-10_m3_C": 0.033}, {"percent_of_the_conductivity": 16.3, "part_of_the_mean_Hall_coefficient_1e-10_m3_C": 2.28}, {"percent_of_the_conductivity": 46.3, "part_of_the_mean_Hall_coefficient_1e-10_m3_C": 2.38}, {"percent_of_the_conductivity": 37.3, "part_of_the_mean_Hall_coefficient_1e-10_m3_C": -2.77}]}, "magnetoresistance": {"about": "The rise of the resistivity in a field, in % and to no finer than 0.001, for equal paths. It depends only on the field times the path. A mean is over fields and currents along x, y and z. These values have no lab check.", "transverse_mean": {"r²SCAN": {"100 T nm": 1.1, "1000 T nm": 33.0}, "PBEsol": {"100 T nm": 1.1, "1000 T nm": 35.0}, "LAK": {"100 T nm": 0.93, "1000 T nm": 32.0}, "HSE06": {"100 T nm": 1.0, "1000 T nm": 33.0}, "r²SCAN with spin–orbit coupling": {"100 T nm": 0.97, "1000 T nm": 33.0}}, "longitudinal_mean": {"r²SCAN": {"100 T nm": 0.45, "1000 T nm": 13.0}, "PBEsol": {"100 T nm": 0.46, "1000 T nm": 13.0}, "LAK": {"100 T nm": 0.43, "1000 T nm": 13.0}, "HSE06": {"100 T nm": 0.44, "1000 T nm": 13.0}, "r²SCAN with spin–orbit coupling": {"100 T nm": 0.38, "1000 T nm": 12.0}}, "in_r²SCAN_at_100_T_nm": {"field along x": {"current along x": 0.32, "current along y": 1.3, "current along z": 1.0}, "field along y": {"current along x": 0.81, "current along y": 0.49, "current along z": 1.0}, "field along z": {"current along x": 0.72, "current along y": 1.6, "current along z": 0.55}}}, "Fermi_surface": {"r²SCAN": {"rho_lambda_1e-16_ohm_m2": {"along a": 16.1, "along b": 18.8, "along c": 19.6, "mean": 18.0}, "mean_speed_1e5_m_s": 8.12, "ballistic_conductance_1e15_S_m2": {"(001)": 0.373, "(100)": 0.455, "(010)": 0.395, "(110)": 0.438, "(101)": 0.43, "(011)": 0.416, "(111)": 0.426}}, "PBEsol": {"rho_lambda_1e-16_ohm_m2": {"along a": 15.8, "along b": 18.4, "along c": 19.3, "mean": 17.7}, "mean_speed_1e5_m_s": 7.42, "ballistic_conductance_1e15_S_m2": {"(001)": 0.38, "(100)": 0.463, "(010)": 0.404, "(110)": 0.446, "(101)": 0.438, "(011)": 0.423, "(111)": 0.435}}, "LAK": {"rho_lambda_1e-16_ohm_m2": {"along a": 16.3, "along b": 18.8, "along c": 19.8, "mean": 18.2}, "mean_speed_1e5_m_s": 8.34, "ballistic_conductance_1e15_S_m2": {"(001)": 0.368, "(100)": 0.449, "(010)": 0.393, "(110)": 0.433, "(101)": 0.425, "(011)": 0.413, "(111)": 0.422}}, "HSE06": {"rho_lambda_1e-16_ohm_m2": {"along a": 16.5, "along b": 19.0, "along c": 19.7, "mean": 18.3}, "mean_speed_1e5_m_s": 9.16, "ballistic_conductance_1e15_S_m2": {"(001)": 0.37, "(100)": 0.447, "(010)": 0.388, "(110)": 0.43, "(101)": 0.423, "(011)": 0.411, "(111)": 0.42}}, "r²SCAN with spin–orbit coupling": {"rho_lambda_1e-16_ohm_m2": {"along a": 16.2, "along b": 19.1, "along c": 19.8, "mean": 18.2}, "mean_speed_1e5_m_s": 8.0, "ballistic_conductance_1e15_S_m2": {"(001)": 0.367, "(100)": 0.45, "(010)": 0.387, "(110)": 0.433, "(101)": 0.426, "(011)": 0.409, "(111)": 0.422}}}, "at_0_K": {"Hall_coefficient_1e-10_m3_C": {"r²SCAN": {"equal_mean_free_paths": {"field along a": 2.88, "field along b": 1.96, "field along c": 0.69, "mean": 1.84}, "equal_relaxation_times": {"field along a": -1.03, "field along b": -1.54, "field along c": -1.77, "mean": -1.45}}}, "largest_change_of_a_component_with_finer_meshes_and_sheets_in_r²SCAN": {"equal_mean_free_paths": {"1e-10_m3_C": 0.004, "percent_of_the_largest_component": 0.2}, "equal_relaxation_times": {"1e-10_m3_C": 0.003, "percent_of_the_largest_component": 0.2}}}, "copper_calculated_likewise": {"Hall_coefficient_at_295_K_1e-10_m3_C": {"with_the_phonons'_scattering": {"r²SCAN": -0.399, "PBEsol": -0.389, "RPBE": -0.477}, "equal_mean_free_paths": {"r²SCAN": -0.357, "PBEsol": -0.358, "LAK": -0.35, "HSE06": -0.375}, "equal_relaxation_times": {"r²SCAN": -0.452, "PBEsol": -0.453, "LAK": -0.444, "HSE06": -0.472}}, "transverse_magnetoresistance_at_100_T_nm_percent": {"r²SCAN": 0.027, "PBEsol": 0.027, "LAK": 0.027, "HSE06": 0.028}}, "structure_in_r²SCAN": {"conventional_cell": {"lengths_A": [5.6863, 9.662, 9.9609], "angles_deg": [90.0, 90.0, 90.0]}, "primitive_vectors_A": [[0.0, 4.831, 4.9804], [2.8432, 0.0, 4.9804], [2.8432, 4.831, 0.0]], "fractional_sites": [["Zr", 0.75, 0.75, 0.75], ["Zr", 0.5, 0.5, 0.5], ["Sn", 0.0814, 0.4186, 0.0814], ["Sn", 0.4186, 0.0814, 0.4186], ["Sn", 0.1686, 0.8314, 0.1686], ["Sn", 0.8314, 0.1686, 0.8314]]}, "notes_on_the_results": {"doubts": ["In HSE06 the program warned of a possible lower state, with a gap or unpaired spins, though true metals can get that warning too. None was searched for.", "The mean Hall coefficient's sign depends on the scattering: r²SCAN's for equal paths is the opposite of that for equal times and the phonons' own scattering in r²SCAN, and so may be wrong."]}, "run_times": ["r²SCAN relaxation of the crystal, with a search for lower electronic states, in our DFT code (6 atoms): 119 s on 32 vCPUs (AMD EPYC).", "r²SCAN Fermi sheets at 295 K, with their orbits in a magnetic field, in our DFT code (6 atoms): 248 s on 16 vCPUs (AMD EPYC).", "r²SCAN Fermi sheets at 0 K, with their orbits in a magnetic field, in our DFT code, 2 runs (6 atoms): 26 to 49 s each on 16 vCPUs (AMD EPYC).", "PBEsol Fermi sheets at 295 K, with their orbits in a magnetic field, in our DFT code (6 atoms): 149 s on 16 vCPUs (Intel Xeon).", "LAK Fermi sheets at 295 K, with their orbits in a magnetic field, in our DFT code (6 atoms): 167 s on 16 vCPUs (Intel Xeon).", "HSE06 Fermi sheets at 295 K, with their orbits in a magnetic field, in our DFT code (6 atoms): 167 s on 16 vCPUs (AMD EPYC).", "r²SCAN with spin–orbit coupling Fermi sheets at 295 K, with their orbits in a magnetic field, in our DFT code (6 atoms): 143 s on 16 vCPUs (AMD EPYC).", "r²SCAN phonons and their Hall coefficient, in our DFT code (6 atoms): 2,516 s on 32 vCPUs (Intel Xeon)."]}